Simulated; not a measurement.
{"series": "Ions by the loss of H from MH(NEtMe)2, in the gas", "what_changes": "the central atom, M", "about": "These values are gathered from the members' own records, and the series may have further members that aren't given here. A pair of members is compared in the methods that have both. The methods disagree on it if two put it in opposite orders, each by more than any stated margin, and it's otherwise too close to tell if one is within that margin. Signs are counted likewise. A percentage is null where the mean size is within the margin. Agreement between methods doesn't show that they're right.", "quantities": [{"quantity": "the threshold at 0 K of dissociative attachment, with the electron on what is lost, in eV", "methods_and_checks": ["A threshold is the least energy that an electron has to bring for the parts at rest, with no barrier or resonance calculated, and a negative one means that the step gives out energy. Single points in PySCF, in a triple-zeta basis with diffuse functions (quadruple zeta for CCSD(T)), on ωB97X-D3(BJ) structures, with a shared spin–orbit shift and, unless the value is vertical, zero-point energy. A member may never have been made. Each ion has the lowest form that any start reached. Other isomers weren't searched for, and may lie lower. Thresholds of attachment aren't checked against measurements."], "members": [{"member": "e⁻ + ScH(NEtMe)2 → Sc(NEtMe)2 + H⁻", "ωB97M-V": 2.48, "PBE0-D3(BJ)": 2.43, "r²SCAN-D4": 2.39, "B2GP-PLYP-D3(BJ)": 2.59}, {"member": "e⁻ + YH(NEtMe)2 → Y(NEtMe)2 + H⁻", "ωB97M-V": 2.41, "PBE0-D3(BJ)": 2.34, "r²SCAN-D4": 2.29, "B2GP-PLYP-D3(BJ)": 2.47}, {"member": "e⁻ + LaH(NEtMe)2 → La(NEtMe)2 + H⁻", "note": "LaH(NEtMe)2 has 1 further La–H contact at a bonding distance (2.72 Å).", "ωB97M-V": 2.29, "PBE0-D3(BJ)": 2.23, "r²SCAN-D4": 2.17, "B2GP-PLYP-D3(BJ)": 2.32}, {"member": "e⁻ + PH(NEtMe)2 → P(NEtMe)2 + H⁻", "ωB97M-V": 2.48, "PBE0-D3(BJ)": 2.51, "r²SCAN-D4": 2.38, "B2GP-PLYP-D3(BJ)": 2.64, "CCSD(T)": 2.54}, {"member": "e⁻ + AsH(NEtMe)2 → As(NEtMe)2 + H⁻", "ωB97M-V": 2.1, "PBE0-D3(BJ)": 2.18, "r²SCAN-D4": 2.06, "B2GP-PLYP-D3(BJ)": 2.28, "CCSD(T)": 2.18}, {"member": "e⁻ + SbH(NEtMe)2 → Sb(NEtMe)2 + H⁻", "ωB97M-V": 1.95, "PBE0-D3(BJ)": 2.01, "r²SCAN-D4": 1.91, "B2GP-PLYP-D3(BJ)": 2.12, "CCSD(T)": 2.02}], "agreement": {"margin": 0.05, "all methods": {"on_each_member's_sign": {"agree": 6, "disagree": 0}, "on_each_pair's_order": {"agree": 13, "disagree": 0, "too_close_to_tell": 2}}, "PBE0-D3(BJ) against ωB97M-V": {"on_each_member's_sign": {"agree": 6, "disagree": 0}, "on_each_pair's_order": {"agree": 13, "disagree": 0, "too_close_to_tell": 2}, "mean_difference": -0.00167, "mean_absolute_difference_as_percent_of_the_mean_size": 2.6, "mean_absolute_difference_in_changes_between_members_as_percent_of_their_mean_size": 30.4}, "r²SCAN-D4 against ωB97M-V": {"on_each_member's_sign": {"agree": 6, "disagree": 0}, "on_each_pair's_order": {"agree": 14, "disagree": 0, "too_close_to_tell": 1}, "mean_difference": -0.085, "mean_absolute_difference_as_percent_of_the_mean_size": 3.7, "mean_absolute_difference_in_changes_between_members_as_percent_of_their_mean_size": 16.6}, "B2GP-PLYP-D3(BJ) against ωB97M-V": {"on_each_member's_sign": {"agree": 6, "disagree": 0}, "on_each_pair's_order": {"agree": 13, "disagree": 0, "too_close_to_tell": 2}, "mean_difference": 0.118, "mean_absolute_difference_as_percent_of_the_mean_size": 5.2, "mean_absolute_difference_in_changes_between_members_as_percent_of_their_mean_size": 28.9}, "CCSD(T) against ωB97M-V": {"on_each_member's_sign": {"agree": 3, "disagree": 0}, "on_each_pair's_order": {"agree": 3, "disagree": 0}, "mean_difference": 0.07, "mean_absolute_difference_as_percent_of_the_mean_size": 3.2, "mean_absolute_difference_in_changes_between_members_as_percent_of_their_mean_size": 3.8}}}, {"quantity": "the threshold at 0 K of dissociative ionisation, in eV", "methods_and_checks": ["A threshold is the least energy that an electron has to bring for the parts at rest, with no barrier or resonance calculated, and a negative one means that the step gives out energy. Single points in PySCF, in a triple-zeta basis with diffuse functions (quadruple zeta for CCSD(T)), on ωB97X-D3(BJ) structures, with a shared spin–orbit shift and, unless the value is vertical, zero-point energy. A member may never have been made. Each ion has the lowest form that any start reached. Other isomers weren't searched for, and may lie lower. The check that follows covers only the members that are marked as within it. On 16 measured thresholds of dissociative ionisation (of halomethanes, three hydrides and three carbonyls), ωB97M-V is off by a mean of 0.25 eV (2.1%), which passes the limit of 3% that was set beforehand, as do its trends."], "members": [{"member": "e⁻ + ScH(NEtMe)2 → Sc(NEtMe)2⁺ (rearranged) + H + 2 e⁻", "note": "Sc(NEtMe)2⁺ has 2 new Sc–C contacts at a bonding distance (2.62 Å). So this value isn't comparable with an intact ion's.", "ωB97M-V": 8.04, "PBE0-D3(BJ)": 7.85, "r²SCAN-D4": 7.85, "B2GP-PLYP-D3(BJ)": 7.88}, {"member": "e⁻ + YH(NEtMe)2 → Y(NEtMe)2⁺ (rearranged) + H + 2 e⁻", "note": "Y(NEtMe)2⁺ has 2 new Y–C contacts at a bonding distance (2.81 Å). So this value isn't comparable with an intact ion's.", "ωB97M-V": 7.94, "PBE0-D3(BJ)": 7.76, "r²SCAN-D4": 7.79, "B2GP-PLYP-D3(BJ)": 7.77}, {"member": "e⁻ + LaH(NEtMe)2 → La(NEtMe)2⁺ (rearranged) + H + 2 e⁻", "note": "LaH(NEtMe)2 has 1 further La–H contact at a bonding distance (2.72 Å). La(NEtMe)2⁺ has 2 new La–C contacts at a bonding distance (3.08 Å). So this value isn't comparable with an intact ion's.", "ωB97M-V": 7.41, "PBE0-D3(BJ)": 7.26, "r²SCAN-D4": 7.3, "B2GP-PLYP-D3(BJ)": 7.23}, {"member": "e⁻ + PH(NEtMe)2 → P(NEtMe)2⁺ + H + 2 e⁻", "ωB97M-V": 8.52, "PBE0-D3(BJ)": 8.49, "r²SCAN-D4": 8.44, "B2GP-PLYP-D3(BJ)": 8.4, "CCSD(T)": 8.53}, {"member": "e⁻ + AsH(NEtMe)2 → As(NEtMe)2⁺ + H + 2 e⁻", "ωB97M-V": 8.57, "PBE0-D3(BJ)": 8.46, "r²SCAN-D4": 8.4, "B2GP-PLYP-D3(BJ)": 8.37, "CCSD(T)": 8.53}, {"member": "e⁻ + SbH(NEtMe)2 → Sb(NEtMe)2⁺ + H + 2 e⁻", "ωB97M-V": 8.66, "PBE0-D3(BJ)": 8.48, "r²SCAN-D4": 8.42, "B2GP-PLYP-D3(BJ)": 8.38, "CCSD(T)": 8.56}], "agreement": {"margin": 0.05, "all methods": {"on_each_member's_sign": {"agree": 6, "disagree": 0}, "on_each_pair's_order": {"agree": 12, "disagree": 0, "too_close_to_tell": 3}}, "PBE0-D3(BJ) against ωB97M-V": {"on_each_member's_sign": {"agree": 6, "disagree": 0}, "on_each_pair's_order": {"agree": 12, "disagree": 0, "too_close_to_tell": 3}, "mean_difference": -0.14, "mean_absolute_difference_as_percent_of_the_mean_size": 1.7, "mean_absolute_difference_in_changes_between_members_as_percent_of_their_mean_size": 12.1}, "r²SCAN-D4 against ωB97M-V": {"on_each_member's_sign": {"agree": 6, "disagree": 0}, "on_each_pair's_order": {"agree": 12, "disagree": 0, "too_close_to_tell": 3}, "mean_difference": -0.157, "mean_absolute_difference_as_percent_of_the_mean_size": 1.9, "mean_absolute_difference_in_changes_between_members_as_percent_of_their_mean_size": 12.3}, "B2GP-PLYP-D3(BJ) against ωB97M-V": {"on_each_member's_sign": {"agree": 6, "disagree": 0}, "on_each_pair's_order": {"agree": 12, "disagree": 0, "too_close_to_tell": 3}, "mean_difference": -0.185, "mean_absolute_difference_as_percent_of_the_mean_size": 2.3, "mean_absolute_difference_in_changes_between_members_as_percent_of_their_mean_size": 10.8}, "CCSD(T) against ωB97M-V": {"on_each_member's_sign": {"agree": 3, "disagree": 0}, "on_each_pair's_order": {"agree": 0, "disagree": 0, "too_close_to_tell": 3}, "mean_difference": -0.0433, "mean_absolute_difference_as_percent_of_the_mean_size": 0.6, "mean_absolute_difference_in_changes_between_members_as_percent_of_their_mean_size": 78.6}}}, {"quantity": "the threshold at 0 K of dissociative attachment, with the electron on what remains, in eV", "methods_and_checks": ["A threshold is the least energy that an electron has to bring for the parts at rest, with no barrier or resonance calculated, and a negative one means that the step gives out energy. Single points in PySCF, in a triple-zeta basis with diffuse functions (quadruple zeta for CCSD(T)), on ωB97X-D3(BJ) structures, with a shared spin–orbit shift and, unless the value is vertical, zero-point energy. A member may never have been made. Each ion has the lowest form that any start reached. Other isomers weren't searched for, and may lie lower. Thresholds of attachment aren't checked against measurements."], "members": [{"member": "e⁻ + ScH(NEtMe)2 → Sc(NEtMe)2⁻ + H", "ωB97M-V": 2.64, "PBE0-D3(BJ)": 2.55, "r²SCAN-D4": 2.55, "B2GP-PLYP-D3(BJ)": 2.55}, {"member": "e⁻ + YH(NEtMe)2 → Y(NEtMe)2⁻ + H", "ωB97M-V": 2.43, "PBE0-D3(BJ)": 2.31, "r²SCAN-D4": 2.4, "B2GP-PLYP-D3(BJ)": 2.3}, {"member": "e⁻ + LaH(NEtMe)2 → La(NEtMe)2⁻ + H", "note": "LaH(NEtMe)2 has 1 further La–H contact at a bonding distance (2.72 Å).", "ωB97M-V": 2.44, "PBE0-D3(BJ)": 2.3, "r²SCAN-D4": 2.39, "B2GP-PLYP-D3(BJ)": 2.26}, {"member": "e⁻ + PH(NEtMe)2 → P(NEtMe)2⁻ + H", "ωB97M-V": 2.65, "PBE0-D3(BJ)": 2.59, "r²SCAN-D4": 2.58, "B2GP-PLYP-D3(BJ)": 2.64, "CCSD(T)": 2.63}, {"member": "e⁻ + AsH(NEtMe)2 → As(NEtMe)2⁻ + H", "ωB97M-V": 1.98, "PBE0-D3(BJ)": 1.98, "r²SCAN-D4": 1.96, "B2GP-PLYP-D3(BJ)": 2.0, "CCSD(T)": 1.98}, {"member": "e⁻ + SbH(NEtMe)2 → Sb(NEtMe)2⁻ + H", "ωB97M-V": 1.57, "PBE0-D3(BJ)": 1.55, "r²SCAN-D4": 1.59, "B2GP-PLYP-D3(BJ)": 1.58, "CCSD(T)": 1.57}], "agreement": {"margin": 0.05, "all methods": {"on_each_member's_sign": {"agree": 6, "disagree": 0}, "on_each_pair's_order": {"agree": 13, "disagree": 0, "too_close_to_tell": 2}}, "PBE0-D3(BJ) against ωB97M-V": {"on_each_member's_sign": {"agree": 6, "disagree": 0}, "on_each_pair's_order": {"agree": 13, "disagree": 0, "too_close_to_tell": 2}, "mean_difference": -0.0717, "mean_absolute_difference_as_percent_of_the_mean_size": 3.1, "mean_absolute_difference_in_changes_between_members_as_percent_of_their_mean_size": 13.9}, "r²SCAN-D4 against ωB97M-V": {"on_each_member's_sign": {"agree": 6, "disagree": 0}, "on_each_pair's_order": {"agree": 13, "disagree": 0, "too_close_to_tell": 2}, "mean_difference": -0.04, "mean_absolute_difference_as_percent_of_the_mean_size": 2.0, "mean_absolute_difference_in_changes_between_members_as_percent_of_their_mean_size": 9.7}, "B2GP-PLYP-D3(BJ) against ωB97M-V": {"on_each_member's_sign": {"agree": 6, "disagree": 0}, "on_each_pair's_order": {"agree": 13, "disagree": 0, "too_close_to_tell": 2}, "mean_difference": -0.0633, "mean_absolute_difference_as_percent_of_the_mean_size": 3.2, "mean_absolute_difference_in_changes_between_members_as_percent_of_their_mean_size": 20.3}, "CCSD(T) against ωB97M-V": {"on_each_member's_sign": {"agree": 3, "disagree": 0}, "on_each_pair's_order": {"agree": 3, "disagree": 0}, "mean_difference": -0.00667, "mean_absolute_difference_as_percent_of_the_mean_size": 0.3, "mean_absolute_difference_in_changes_between_members_as_percent_of_their_mean_size": 1.9}}}]}